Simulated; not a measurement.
{"formula": "NaNd2OsO6", "space_group": "P2_1/c", "property": "surface energy and band edges", "of": {"face": "(0 0 1)", "termination": "half a plane of Nd, with O at 0.12 Å, O at 1.43 Å, O at 1.56 Å, NaOs at 1.96 Å, O at 2.37 Å, O at 2.50 Å, O at 3.81 Å, 2 Nd at 3.95 Å and O at 4.10 Å beneath it as cut"}, "method": {"name": "r²SCAN on a slab, with HSE06 for the band edges that are marked so", "program": "our DFT code", "known_error": "Magnets with a gap are untested, and on ten faces of other crystals ionisation energies were on average 0.8 eV too low in r²SCAN and 0.4 eV off in HSE06, and up to 1.7 and 1.1 too low."}, "notes": ["The slab was started in the crystal's magnetic order, and no other was tried at the face.", "The band edges are the crystal's own, and leave out the face's states in the gap.", "The moments are sizes, for each element's outermost atoms, however deep those lie. Each is within a sphere whose radius is about 0.4 of its atom's shortest bond, so a change in that bond at the face changes the value by that alone.", "The cut leaves half of one plane on each side, and a face that ends in a whole plane can have very different values.", "The cut breaks 24.4 Nd–O (2.39 to 2.90 Å) and 6.1 Na–O (2.26 Å) bonds per nm², for the two new faces together.", "The slab's atoms weren't shaken in DFT, so any distortion that orders the orbitals at the face may have been missed. In our tests with a U on six faces whose ions have a choice of orbitals, shaking lowered two surface energies, by 12 and 23%.", "The band edges leave out the 4f levels of Nd, which may really lie in the gap and set the ionisation energy or the affinity.", "The slab is bare and stoichiometric. A learned potential (PET-OMat) chose its cut and starting positions, from which r²SCAN relaxed it, with its middle held. A reconstruction may have been missed.", "The remaining notes are on the crystal's structure and ground state.", "Nd is calculated as trivalent, with its 4f electrons held in the core, so their moment and levels are left out. Its PAW file is pslibrary's, regenerated with an added f projector that was set by agreement with VASP.", "With spin–orbit coupling a gap in r²SCAN is usually too narrow, so it needn't be nearer the real one than the gap without.", "The ground state's values with spin–orbit coupling are our DFT code's without it, plus the changes that VASP finds in r²SCAN, since our DFT code can't add it with our PAW files that hold 4f electrons in the core.", "The magnetic orders were compared without spin–orbit coupling, which is strong on Os, and can change which is lowest.", "r²SCAN can choose the wrong magnetic order, or give one to a crystal that really has none."], "caution": "Some of these results are doubtful; see the notes after them.", "structure": {"cell": {"a": 5.52, "b": 5.935, "c": 9.6, "beta": 124.08}, "sites": [["Na", "2a", 0, 0, 0], ["Nd", "4e", 0.2259, 0.0716, 0.7471], ["Os", "2d", 0.5, 0, 0.5], ["O", "4e", 0.1564, 0.1742, 0.4486], ["O", "4e", 0.2678, 0.7189, 0.433], ["O", "4e", 0.3864, 0.0481, 0.2684]], "relaxed_in": "r²SCAN", "starting_structure": "a measured one from the Crystallography Open Database", "slab": {"atoms": 60, "thickness_A": 23.9, "surface_cell": {"a": 5.52, "b": 5.94, "gamma": 90.0}}}, "values": {"surface_energy_J_per_m2": 1.73, "ionisation_energy_eV": 2.86, "electron_affinity_eV": 1.4, "ionisation_energy_hse06_eV": 3.6, "electron_affinity_hse06_eV": 0.92, "gap_at_face_eV": 1.26, "filled_surface_states_above_valence_top_eV": 0.19, "tensile_surface_stress_averaged_over_directions_N_per_m": 0.2, "outer_atoms_move_out_from_slab_middle_A": {"Nd": -0.38}, "moment_within_spheres_of_topmost_atoms_μB": {"Os": 1.31}, "their_moment_within_spheres_in_the_crystal_μB": {"Os": 1.37}}, "ground_state": {"method": "r²SCAN", "program": "our DFT code", "energy_above_hull_meV_per_atom": 0, "magnetic_order_without_4f_moments": "antiferromagnetic"}, "notes_on_the_results": {"notes": ["The values leave out spin–orbit coupling, which takes the crystal's gap from 1.45 to 1.33 eV, and can move both band edges.", "Another cut of this face, which the learned potential puts about as low or lower, wasn't calculated to the end or failed a check.", "The remaining notes are on the crystal's structure and ground state.", "The ground state's band edges weren't searched for again with spin–orbit coupling, so its gap with that may be too wide.", "Without a U, the gap in r²SCAN of a compound with moments on an open d shell can be several times too narrow."]}, "run_times": {"this_property": ["The learned potential PET-OMat, first guess at the structure, which DFT may not use (20 atoms): 9 s on 4 vCPUs (AMD EPYC).", "The learned potential PET-OMat, screening and relaxations of candidate slabs, 4 runs: from 1.9 min (at most 96 atoms, 1 face) to 8.6 min (at most 96 atoms, 14 faces) on 16 vCPUs (AMD EPYC), summing to 18 min.", "Our DFT code, r²SCAN relaxation in a fixed cell, 8 runs (spin-polarised, cell with vacuum): from 66 s (40 atoms, 9 k-points, 6 steps) to 4.6 min (120 atoms, 6 k-points, 6 steps) on 16 vCPUs (Intel Xeon), summing to 18 min.", "Our DFT code, r²SCAN single point, 22 runs (spin-polarised): from 20 s (20 atoms, 4×4×4 k-mesh) to 20 min (60 atoms, 100 k-points, cell with vacuum) on 16 vCPUs (Intel Xeon), summing to 66 min.", "Our DFT code, r²SCAN single point (120 atoms, 50 k-points, spin-polarised, cell with vacuum): 42 min on 32 vCPUs (Intel Xeon).", "Our DFT code, r²SCAN single point with band energies, 5 runs (spin-polarised): from 9 s (20 atoms, 36 k-points, bands at 1 k-point) to 5.5 min (120 atoms, 12 k-points, bands at 17 k-points, cell with vacuum) on 16 vCPUs (Intel Xeon), summing to 18 min.", "Our DFT code, HSE06 single point with band energies (20 atoms, 36 k-points, bands at 5 k-points, spin-polarised): 8.7 min on 16 vCPUs (Intel Xeon).", "Our DFT code, HSE06 single point (80 atoms, 4 k-points, spin-polarised, cell with vacuum): 2.8 h on 32 vCPUs (Intel Xeon).", "Our DFT code, HSE06 single point, 3 runs (40 atoms, spin-polarised, cell with vacuum): from 26 min (6 k-points) to 41 min (9 k-points) on 16 vCPUs (Intel Xeon), summing to 95 min.", "Together these used 173 vCPU-hours.", "These runs were for 6 cuts of its faces together."]}}